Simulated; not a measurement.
{"formula": "C32H26O6", "space_group": "P-1", "property": "band gap", "method": {"name": "HSE06, without phonons or spin–orbit coupling, but for the values that name the coupling", "program": "dft", "known_error": ""}, "notes": ["Coordinates of k are in the reciprocal axes of the conventional cell."], "structure": {"cell": {"a": 7.352, "b": 8.17, "c": 10.553, "alpha": 68.69, "beta": 74.6, "gamma": 87.7}, "sites": [["C", "2i", 0.0226, 0.3403, 0.3739], ["C", "2i", 0.0375, 0.2928, 0.5103], ["C", "2i", 0.1192, 0.2523, 0.2873], ["C", "2i", 0.156, 0.1606, 0.5595], ["C", "2i", 0.1661, 0.1066, 0.7068], ["C", "2i", 0.1841, 0.8432, 0.914], ["C", "2i", 0.2325, 0.1166, 0.338], ["C", "2i", 0.2286, 0.6705, 0.9711], ["C", "2i", 0.2365, 0.9307, 0.7674], ["C", "2i", 0.2574, 0.0739, 0.4735], ["C", "2i", 0.3111, 0.0592, 0.1248], ["C", "2i", 0.3265, 0.5841, 0.8838], ["C", "2i", 0.3376, 0.8479, 0.6779], ["C", "2i", 0.3817, 0.6722, 0.7375], ["C", "2i", 0.399, 0.9466, 0.5218], ["C", "2i", 0.475, 0.5797, 0.2994], ["H", "2i", 0.0418, 0.6458, 0.4188], ["H", "2i", 0.0661, 0.5548, 0.6665], ["H", "2i", 0.1006, 0.2873, 0.1824], ["H", "2i", 0.1028, 0.9079, 0.9816], ["H", "2i", 0.1656, 0.0694, 0.1175], ["H", "2i", 0.1836, 0.6006, 0.0844], ["H", "2i", 0.394, 0.1824, 0.0552], ["H", "2i", 0.3574, 0.448, 0.9299], ["H", "2i", 0.3715, 0.9516, 0.0936], ["H", "2i", 0.3769, 0.5886, 0.2355], ["H", "2i", 0.4043, 0.612, 0.3911], ["H", "2i", 0.4225, 0.8549, 0.4664], ["H", "2i", 0.4005, 0.3302, 0.7628], ["O", "2i", 0.1051, 0.1963, 0.779], ["O", "2i", 0.322, 0.0163, 0.2654], ["O", "2i", 0.4726, 0.5969, 0.6452]], "relaxed_in": "r²SCAN+rVV10", "starting_structure": "a measured one from the Crystallography Open Database"}, "values": {"band_gap_eV": 2.99, "gap_type": "indirect, but nearly direct", "valence_top_at": "zone-boundary point k = (0.5, 0, 0)", "conduction_bottom_at": "zone-boundary point k = (0.5, 0, 0.5)", "least_direct_gap_eV": 3.01, "least_direct_gap_at": "zone-boundary point k = (0.5, 0, 0.5)", "band_gap_with_spin_orbit_eV": 2.99}, "ground_state": {"method": "r²SCAN+rVV10", "program": "dft", "energy_above_hull_meV_per_atom": 215, "band_gap_eV": 2.21, "magnetic_order": "none"}, "notes_on_the_results": {"notes": ["Spin–orbit coupling doesn't change the gap in r²SCAN on this structure, and so is taken not to change HSE06's.", "The remaining notes are on the crystal's structure and ground state.", "Its volume ends 6% smaller than in the measured structure from which it began. The calculation leaves out thermal and zero-point expansion."]}, "run_times": {"this_property": ["HSE06 single point with band energies (64 atoms, 18 k-points, bands at 6 k-points): 54 s on 32 vCPUs (Intel Xeon).", "r²SCAN single point, 2 runs (64 atoms): 8 s (18 k-points) and 34 s (72 k-points) on 16 vCPUs (Intel Xeon).", "r²SCAN single point with band energies, 3 runs (64 atoms, 18 k-points): from 13 s (bands at 85 k-points) to 14 s (bands at 30 k-points) on 16 vCPUs (AMD EPYC), summing to 41 s.", "r²SCAN+SOC single point with band energies (64 atoms, 18 k-points, with a search for the band edges over many further k-points): 14 s on 16 vCPUs (AMD EPYC).", "Together these used 55 vCPU-minutes.", "Of these, the runs added for a study of the band edges with spin–orbit coupling (methods run: r²SCAN, r²SCAN+SOC) used 26 vCPU-minutes.", "A calculation may also rest on runs that weren't added for it."]}}